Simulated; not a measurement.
{"formula": "Ba2PtHfO6", "space_group": "Fm-3m", "property": "elastic stiffness", "method": {"name": "r²SCAN, from the stresses under strains of about 1% with the atoms relaxed, at 0 K", "program": "dft", "known_error": "In our tests of r²SCAN on semiconductors and insulators without moments, the bulk modulus was typically 6% from the measured one (167 crystals), and the shear modulus 4%, mostly too high (57)."}, "notes": ["The constants are the independent ones, in Voigt's notation.", "The first three moduli are a polycrystal's, as Hill's means of Reuss's and Voigt's bounds, and they give the sound speeds and the Debye temperature. The hydrostatic bulk modulus is a single crystal's, in the limit of zero pressure. The minimum conductivity is Cahill's estimate of what vibrations alone would carry in the same solid fully disordered, at high temperature, and isn't the crystal's.", "An elastically stable crystal can still have unstable vibrations.", "The values leave out spin–orbit coupling.", "The remaining notes are on the crystal's structure and ground state.", "In our tests on compounds of Rh, Ir, Pd, Pt or Au with oxygen or a halogen, the gap in r²SCAN was typically 30 to 50% narrower than HSE06's, which may itself be too wide.", "With spin–orbit coupling a gap in r²SCAN is usually too narrow, so it needn't be nearer the real one than the gap without."], "structure": {"cell": {"a": 8.187}, "sites": [["Ba", "8c", 0.25, 0.25, 0.25], ["Pt", "4a", 0, 0, 0], ["Hf", "4b", 0.5, 0.5, 0.5], ["O", "24e", 0.2474, 0, 0]], "relaxed_in": "r²SCAN", "starting_structure": "a calculated one from the Alexandria database"}, "values": {"bulk_modulus_GPa": 178, "shear_modulus_GPa": 102, "young_modulus_GPa": 258, "poisson_ratio": 0.26, "elastically_stable": true, "elastic_constants_GPa": {"C11": 356, "C12": 89.3, "C44": 85.8}, "density_g_per_cm3": 9.01, "hydrostatic_bulk_modulus_GPa": 178, "bulk_modulus_bounds_GPa": [178, 178], "shear_modulus_bounds_GPa": [100, 105], "universal_anisotropy_index": 0.23, "bulk_over_shear_modulus": 1.74, "young_moduli_along_x_y_z_GPa": [320, 320, 320], "linear_compressibilities_along_x_y_z_per_TPa": [1.87, 1.87, 1.87], "longitudinal_sound_speed_km_per_s": 5.91, "transverse_sound_speed_km_per_s": 3.37, "mean_sound_speed_km_per_s": 3.75, "debye_temperature_K": 466, "minimum_lattice_thermal_conductivity_W_per_m_K": 1.2}, "ground_state": {"method": "r²SCAN", "program": "dft", "energy_above_hull_meV_per_atom": 0, "magnetic_order": "none"}, "run_times": {"this_property": ["r²SCAN relaxation in a fixed cell for the elastic constants, 2 runs (10 atoms, 5×5×5 k-mesh, 3 steps): 15 to 16 s each on 4 vCPUs (AMD EPYC)."]}}